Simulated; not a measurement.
{"formula": "Ba3V2O8", "space_group": "R-3m", "property": "the optical frequencies, with the atoms that move in each", "method": {"name": "lattice dynamics at Γ, starting from the crystal as relaxed in optB88-vdW", "program": "VASP 6.6.1", "run_in": "optB88-vdW", "as_run": ["VASP calculated the vibrations at Γ from displacements in optB88-vdW, for the relaxed crystal."], "in_general": "The harmonic frequencies at the zone centre of the primitive cell are calculated in the ground state's own method and magnetic order, for a metal or an insulator. They leave out the longitudinal shift, anharmonicity and the rest of the zone, so they can't show that a crystal is stable. Against 15 or more crystals' measurements, r²SCAN's and HSE06's highest frequency was typically 2 or 3% off, more if soft. Our DFT code gives the force constants, or VASP the forces on displaced atoms, from which our own scripts take them. The scripts impose the crystal's symmetry and the acoustic sum rule, and find the modes."}, "notes": ["VASP calculated the vibrations at Γ from displacements in optB88-vdW, for the relaxed crystal."], "structure": {"cell": {"a": 5.793, "c": 21.374}, "sites": [["Ba", "3a", 0, 0, 0], ["Ba", "6c", 0, 0, 0.2052], ["V", "6c", 0, 0, 0.4072], ["O", "6c", 0, 0, 0.3272], ["O", "18h", 0.162, 0.838, 0.5655]], "relaxed_in": "optB88-vdW", "starting_structure": "a measured one from the Crystallography Open Database"}, "values": {"lowest_optical_vibration_at_Γ_in_cm⁻¹": 39, "highest_vibration_at_Γ_without_the_longitudinal_shift_in_cm⁻¹": 846}, "notes_on_the_results": {"notes": ["Optical vibrations at Γ in cm⁻¹, each with the element that has the largest share of its kinetic energy: 39 (×2, 65% Ba), 90 (100% O), 103 (×2, 96% Ba), 103 (×2, 53% Ba), 107 (92% Ba), 115 (100% O), 129 (×2, 58% O), 135 (99% Ba), 164 (×2, 76% O), 164 (36% Ba), 165 (×2, 98% O), 182 (50% V), 319 (×2, 100% O), 336 (×2, 87% O), 348 (×2, 84% O), 366 (79% O), 368 (×2, 79% O), 408 (90% O), 776 (×2, 64% O), 780 (×2, 64% O), 804 (75% O), 826 (65% O), 835 (100% O), 846 (93% O). In a polar crystal these are the transverse frequencies.", "Each element's frequency in cm⁻¹, if one of its atoms moved in every primitive cell, all in step, with the other atoms held, as a root mean square over sites and directions: Ba 100, V 505 and O 460. The root mean square of all the frequencies at Γ, with the three acoustic ones as zero, is 415 cm⁻¹."]}, "run_times": {"this_calculation": ["VASP, optB88-vdW forces in one displaced cell for Γ phonons, 11 runs (13 atoms, 4×4×4 k-mesh): 2.5 to 4.2 min each on 16 vCPUs, summing to 36 min."]}}